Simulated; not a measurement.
{"title": "NF₃ breaking its N–F bond, on bare bixbyite In₂O₃(111)", "sort": "an etchant's dissociation", "process": "chemical etching, by neutral molecules or atoms in a vacuum, with no ions, light or solvent", "equation": "the surface + NF₃(g) → F (on 2 In) + NF₂ (on 1 In and 1 O), with the surface's In103–O118 parted", "notation": "A star marks an atom that is bound to the rest of the solid, a dot a dangling bond, and (g) one molecule or atom in the gas.", "surface": "bare bixbyite In₂O₃(111).", "molecules": ["NF₃, nitrogen trifluoride"], "series": [{"series": "A molecule breaks one of its bonds on a bare surface (the surface: bare bixbyite In₂O₃(111))", "what_changes": "the etchant", "here": "NF₃"}, {"series": "A molecule breaks one of its bonds on a bare surface (the etchant: NF₃)", "what_changes": "the surface and its site", "here": "bare bixbyite In₂O₃(111)"}], "method": {"slab": "The slab was cut from the bulk crystal, with 3 trilayers, of which the lowest is held. Its back is bare and relaxed. For this record DFT relaxed all but the 40 held atoms of the slab's 120 (In₄₈O₇₂), in a periodic cell of 14.32 by 14.32 Å at 120° (1.78 nm²) that is 25 Å high. The cell's sides and the held atoms' places were set beforehand, with our DFT code, another plane-wave PAW code.", "dft": "Plane-wave PAW DFT in VASP 6.6.1, with a cutoff of 500 eV, the Γ point alone, Gaussian smearing of 0.01 eV and a dipole correction. Each gas is one molecule in a box, at the same cutoff. The PAW datasets are VASP's F_GW_new, In_d, N_GW_new and O_GW_new, whose projectors are applied in real space on slabs. Structures were converged on r²SCAN+rVV10's own forces, to 0.03 eV/Å unless a doubt says otherwise, by our optimiser, in which a learned potential only chooses the next point. Each energy is then a single point from a fresh start, with its total moment held at a whole number. Where a closed shell on a slab had orbitals that polarise easily, or a narrow gap, a start with opposed moments was tried too, and a triplet if that won, if the gap was narrow or, in r²SCAN+rVV10, if one atom had filled and empty levels close together. A molecule with a small gap was tried at other total moments. Other methods began from r²SCAN+rVV10's moments, and on a slab kept an open shell's total. The lowest state is given, and that search can miss a lower one. The values in HSE06-D3(BJ), rev-vdW-DF2 and RPBE are such single points on r²SCAN+rVV10's structures, and not those methods' own minima or saddles. RPBE has no dispersion term, so can put a state that dispersion binds, as it does a large adsorbed molecule, far too high. Short launches in RPBE start each run, seed its spins, and print the charges of r²SCAN+rVV10's orbitals, which they then hold still. Their energies and forces, of which VASP can warn, aren't used. HSE06's exact exchange is on VASP's coarser grid (PRECFOCK = Fast), which by an estimate puts about 1% of such cases off by 0.02 to 0.05 eV, or over 10% of a small value.", "search": "Paths were searched with the potential PET-MAD (PET-MAD-S 1.6, learned from r²SCAN without spin), with D3(BJ) added. From 9 choices of reacting atoms it relaxed 336 poses with the bonds half made, tried to climb from 48 of them to saddles, and drove the bonds from 30 other starts, and found 23 paths, repeats included. 4 of the lowest paths were then tried in DFT. The record gives one that runs downhill from the gas if there is one, and otherwise the lowest, preferring those without side reactions. Each saddle has a negative curvature in DFT, and was followed down on both sides. A lower path, or another reaction altogether, may exist. Any barrier between the gas and the path's start wasn't searched for in DFT. Beside those counts, a second search from 40 new starts, with another learned potential, offered DFT no further path. The lowest product was also sought by a second search, from new starts.", "zero_point_terms": "They are harmonic, from the vibrations of 12 atoms at and around the reacting bonds, with all the others held. DFT's are from central differences of 0.03 Å, which soften the turning of an X–H, so that a free H₂'s or HF's reads up to about 200i cm⁻¹. "}, "known_errors": ["This sort of step hasn't been checked against measurements. Where 17 saddles from the same search were set against experiments, mostly for small molecules on silicon and metals, r²SCAN+rVV10's energy from the gas was off by 0.38 eV on average (70% of their mean size), and too low in 16. These checks, and any counts of repeated searches, are from calculations in our DFT code, another code. The quickest 26 of 28 steps that were searched afresh in both codes had the same sort of outcome, though in one a search found only a part of the path. Their r²SCAN+rVV10 barriers and other energies differed by a mean 0.018 eV (under 2%), and by at most 0.05 eV but for two reaction energies (0.13 and 0.28 eV), whose searches probably found different products. The other 2 weren't compared.", "In a random 44 steps with a whole barrier, a harder search from another seed moved that by a mean 0.04 eV (3%), and lowered no highest saddle by over 0.05 eV, but in two it found only a barrier 0.3 or 0.5 eV (5 or 48%) higher. Of eight with a partial or stray path, it lowered one by 1.05 eV (75% of those barriers' mean). Of 11 with no barrier, it gave a saddle in one. ", "Energies are electronic ones, extrapolated to no smearing, with no zero-point, thermal or entropy terms and no spin–orbit coupling. They hold for this slab and coverage, and the slab's size wasn't varied for this case.", "The usual search tries only some starts, at nearby pairs of sites, so for a dissociation it can miss a much easier route, such as an attack from another side or by a farther atom."], "doubts": ["Some of these results are doubtful; see the notes after them."], "reacting_bonds": {"mechanism_searched": "One N–F bond parts. The halves were drawn towards open atoms of the surface, but are free to end anywhere, or to part further.", "site_and_mechanism": "with F drawn to In and N to O", "bonds_to_break": ["F122–N121"], "pairs_that_the_search_drew_together": ["In103–F122", "O118–N121"]}, "outcome": "One saddle was found on the path.", "values": [{"quantity": "barrier", "definition": "The energy of the saddle less that of the path's start.", "eV": {"HSE06-D3(BJ)": 0.88, "rev-vdW-DF2": 0.29, "RPBE": 0.47}, "zero_point_term_to_add_eV": {"r²SCAN+rVV10": -0.04}}, {"quantity": "saddle's energy from the gas", "definition": "The energy of the saddle less that of the reactants apart. It's negative where the saddle lies below the gas's level.", "eV": {"r²SCAN+rVV10": -0.09, "HSE06-D3(BJ)": 0.59, "rev-vdW-DF2": 0.0, "RPBE": 0.67}, "agreement": "The slab's 3 methods with dispersion disagree on the sign, and span 0.68 eV. RPBE, without dispersion, has the opposite sign to r²SCAN+rVV10.", "zero_point_term_to_add_eV": {"r²SCAN+rVV10": -0.02}}, {"quantity": "reverse barrier", "definition": "The energy of the saddle less that of the path's end.", "eV": {"r²SCAN+rVV10": 2.76, "HSE06-D3(BJ)": 3.19, "rev-vdW-DF2": 2.48, "RPBE": 2.37}, "agreement": "The slab's 3 methods with dispersion span 0.71 eV, or 26% of r²SCAN+rVV10's value.", "zero_point_term_to_add_eV": {"r²SCAN+rVV10": -0.05}}, {"quantity": "largest rise", "definition": "Each method's own largest rise from one state to a later one, between the reactants and the products, among the states that it calculated. In r²SCAN+rVV10 it's from the path's start to the saddle.", "eV": {"HSE06-D3(BJ)": 0.88, "rev-vdW-DF2": 0.29, "RPBE": 0.67}, "zero_point_term_to_add_eV": {"r²SCAN+rVV10": -0.04}}, {"quantity": "adsorption energy", "definition": "The energy of the path's start less that of the reactants apart. It's negative where the gas binds, before it reacts. Only places near the reacting sites were searched.", "eV": {"r²SCAN+rVV10": -0.45, "HSE06-D3(BJ)": -0.29, "rev-vdW-DF2": -0.29, "RPBE": 0.21}, "agreement": "The slab's 3 methods with dispersion agree on the sign, and span 0.16 eV, or 36% of r²SCAN+rVV10's value. RPBE, without dispersion, has the opposite sign to r²SCAN+rVV10.", "zero_point_term_to_add_eV": {"r²SCAN+rVV10": 0.03}}, {"quantity": "reaction energy", "definition": "The energy of the path's end less that of the reactants apart. It's negative where the step releases energy. The product is the minimum in which this path ends, and may not be the lowest.", "eV": {"r²SCAN+rVV10": -2.84, "HSE06-D3(BJ)": -2.6, "rev-vdW-DF2": -2.48, "RPBE": -1.7}, "agreement": "The slab's 3 methods with dispersion agree on the sign, and span 0.36 eV, or 13% of r²SCAN+rVV10's value. RPBE, without dispersion, has the same sign as r²SCAN+rVV10.", "zero_point_term_to_add_eV": {"r²SCAN+rVV10": 0.03}}], "rate_constants": {"about": "log₁₀ of rates in s⁻¹ over one saddle at one site, by harmonic transition-state theory. Each takes its method's energies, and r²SCAN+rVV10's quantum vibrations of the atoms that the zero-point terms cover, with those under 50 cm⁻¹ raised to that. The spread is that of the methods with dispersion. It isn't the whole error, since tunnelling, other paths, anharmonic motion and the other atoms' entropy are left out. None is given where a barrier is too low for the theory, or from a molecule that the method binds by under 3kT. They haven't been checked against measurements, and aren't rates of growth or etching.", "tables": [{"of": "From the gas over the saddle. It's for a free site and an ideal gas at 1 Torr, and holds while adsorbed molecules mostly desorb again. None is given where they would mostly fill the site.", "rates": [{"celsius": 25, "log10_per_second": {"r²SCAN+rVV10": 2.8, "HSE06-D3(BJ)": -8.5, "rev-vdW-DF2": 1.4, "RPBE": -10.0}, "spread_in_decades": 11.3}, {"celsius": 250, "log10_per_second": {"r²SCAN+rVV10": 2.5, "HSE06-D3(BJ)": -3.9, "rev-vdW-DF2": 1.7, "RPBE": -4.8}, "spread_in_decades": 6.4}, {"celsius": 600, "log10_per_second": {"r²SCAN+rVV10": 2.6, "HSE06-D3(BJ)": -1.3, "rev-vdW-DF2": 2.1, "RPBE": -1.8}, "spread_in_decades": 3.9}]}, {"of": "From the path's start over the saddle. The molecule can desorb instead, so this doesn't rank gases by how readily they react.", "rates": [{"celsius": 25, "log10_per_second": {"r²SCAN+rVV10": 6.7, "HSE06-D3(BJ)": -1.9, "rev-vdW-DF2": 7.9, "RPBE": null}, "spread_in_decades": 9.8}, {"celsius": 250, "log10_per_second": {"r²SCAN+rVV10": 9.2, "HSE06-D3(BJ)": 4.3, "rev-vdW-DF2": 9.9, "RPBE": null}, "spread_in_decades": 5.6}, {"celsius": 600, "log10_per_second": {"r²SCAN+rVV10": 10.5, "HSE06-D3(BJ)": 7.6, "rev-vdW-DF2": 10.9, "RPBE": null}, "spread_in_decades": 3.3}]}, {"of": "Backwards from the path's end over the saddle.", "rates": [{"celsius": 25, "log10_per_second": {"r²SCAN+rVV10": -32.7, "HSE06-D3(BJ)": -40.0, "rev-vdW-DF2": -28.1, "RPBE": -26.2}, "spread_in_decades": 11.9}, {"celsius": 250, "log10_per_second": {"r²SCAN+rVV10": -12.8, "HSE06-D3(BJ)": -17.0, "rev-vdW-DF2": -10.2, "RPBE": -9.2}, "spread_in_decades": 6.8}, {"celsius": 600, "log10_per_second": {"r²SCAN+rVV10": -2.2, "HSE06-D3(BJ)": -4.7, "rev-vdW-DF2": -0.7, "RPBE": 0.0}, "spread_in_decades": 4.0}]}]}, "notes": ["A separate search over sites and conformers found no product of this equation alone that lies more than 0.05 eV below this path's."], "states": {"about": "All of these are r²SCAN+rVV10's, unless a key names another method. An atom's number is its place in the cell, and a bonded neighbour is any atom within about 1.3 times the sum of the covalent radii, which at a saddle can be a mere contact. Energies count from the surface before the step, with any arriving gas far away. An imaginary wavenumber is from DFT's curvature along a direction that the optimiser's model gave, so its size is roughly a lower limit. An atom's moment is that within its Voronoi cell. A slab's gap and edges are those of the whole thin slab at its k-points, surface states and underside included, so they aren't the material's own. Where a molecule has no bound empty level, its LUMO is a state of its box. The dipole is the whole cell's, and is positive where its positive end is on top. Bader's charges are from VASP's smooth valence density, in basins that critic2 found, and in tests lay up to 0.23 e from those of our DFT code (about 6% of Si's, and 10% of H's). ", "in_order": [{"state": "the surface before the step", "is": "a minimum", "bonded_neighbours_Å": {"In103": "O118 2.11, O83 2.14, O115 2.16, O85 2.16, O88 2.17", "O118": "In103 2.11, In100 2.16, In95 2.16"}, "bader_charges_e": {"In103": 1.86, "O118": -1.22}, "gap_eV": {"r²SCAN+rVV10": 1.39, "HSE06-D3(BJ)": 2.35}, "band_edges_from_the_vacuum_eV": {"r²SCAN+rVV10": {"highest_filled": -6.52, "lowest_empty": -5.13}, "HSE06-D3(BJ)": {"highest_filled": -7.22, "lowest_empty": -4.87}}, "dipole_e_Å": -0.04}, {"state": "the arriving gas", "is": "a molecule of NF₃", "lengths_Å": {"F122–N121": 1.38}, "bonded_neighbours_Å": {"N121": "F124 1.38, F123 1.38, F122 1.38", "F122": "N121 1.38"}, "bader_charges_e": {"N121": 0.9, "F122": -0.3}, "homo_lumo_gap_eV": {"r²SCAN+rVV10": 8.01, "HSE06-D3(BJ)": 9.67}}, {"state": "the path's start", "is": "a minimum", "energy_eV": -0.45, "lengths_Å": {"F122–N121": 1.41, "In103–F122": 3.63, "O118–N121": 3.07}, "bonded_neighbours_Å": {"In103": "O118 2.12, O83 2.14, O85 2.15, O115 2.16, O88 2.17", "O118": "In103 2.12, In100 2.16, In95 2.16", "N121": "F124 1.35, F123 1.38, F122 1.41", "F122": "N121 1.41"}, "bader_charges_e": {"In103": 1.88, "O118": -1.23, "N121": 0.87, "F122": -0.32, "sum over the atoms from the gas": -0.01}, "gap_eV": {"r²SCAN+rVV10": 1.41, "HSE06-D3(BJ)": 2.37}, "dipole_e_Å": 0.1}, {"state": "the saddle", "is": "a saddle", "lengths_Å": {"F122–N121": 1.87, "In103–F122": 3.33, "O118–N121": 2.47}, "bonded_neighbours_Å": {"In103": "O88 2.12, O83 2.12, O85 2.15, O115 2.16, O118 2.17, N121 2.52", "O118": "In103 2.17, In95 2.21, In100 2.24", "N121": "F124 1.32, F123 1.34, In103 2.52", "F122": "In99 2.28"}, "bader_charges_e": {"In103": 1.9, "O118": -1.11, "N121": 0.79, "F122": -0.56, "sum over the atoms from the gas": -0.29}, "moments_muB": {"cell": 0.0, "O118": 0.13, "N121": -0.11}, "gap_eV": {"r²SCAN+rVV10": 0.44, "HSE06-D3(BJ)": 1.31}, "dipole_e_Å": 0.06, "other_bonds_since_the_reactants": "In99–F122 formed"}, {"state": "the path's end", "is": "a minimum", "energy_eV": -2.84, "lengths_Å": {"F122–N121": 3.1, "In103–F122": 2.25, "O118–N121": 1.26}, "bonded_neighbours_Å": {"In103": "O88 2.07, O115 2.14, O85 2.16, O83 2.24, F122 2.25, N121 2.33", "O118": "N121 1.26, In100 2.39, In95 2.40", "N121": "O118 1.26, F124 1.44, F123 1.48, In103 2.33", "F122": "In99 2.19, In103 2.25"}, "bader_charges_e": {"In103": 1.94, "O118": -0.71, "N121": 0.64, "F122": -0.78, "sum over the atoms from the gas": -0.82}, "gap_eV": {"r²SCAN+rVV10": 1.42, "HSE06-D3(BJ)": 2.4}, "dipole_e_Å": -0.41, "other_bonds_since_the_reactants": "In99–F122 and In103–N121 formed, and In103–O118 parted"}]}, "structures": {"about": "Positions in Å of the reacting groups and the atoms that hold them, with the vacuum along +z. The minima and saddles are r²SCAN+rVV10's. The slab is periodic in its plane, so two bonded atoms may be printed a cell apart.", "the path's start": "O83 12.73 0.96 11.91; O85 10.66 -1.73 12.11; O88 9.05 0.70 12.35; In95 12.52 -2.80 12.88; In99 7.06 0.08 12.87; In100 14.32 0.00 13.21; In103 11.06 0.19 13.00; O115 10.90 2.25 13.64; O118 12.55 -0.95 13.99; N121 9.77 -0.66 15.28; F122 8.42 -0.31 15.44; F123 9.72 -2.04 15.37; F124 10.30 -0.30 16.47", "the saddle": "O83 12.77 0.95 11.89; O85 10.67 -1.73 12.11; O88 9.08 0.73 12.27; In95 12.50 -2.82 12.86; In99 7.18 0.03 13.00; In100 14.34 0.02 13.20; In103 11.05 0.23 12.89; O115 10.92 2.26 13.60; O118 12.49 -0.93 14.02; N121 10.27 -0.75 15.07; F122 8.44 -0.42 14.85; F123 10.17 -2.05 15.40; F124 10.46 -0.15 16.23", "the path's end": "O83 12.60 0.81 12.09; O85 10.80 -1.71 12.23; O88 9.03 0.85 12.10; In95 12.54 -2.98 12.75; In99 7.23 0.03 12.98; In100 14.42 0.04 13.06; In103 10.71 0.24 13.14; O115 10.82 2.31 13.66; O118 13.00 -1.32 14.42; N121 11.94 -0.78 14.84; F122 8.91 -0.39 14.33; F123 11.14 -1.85 15.47; F124 12.27 0.02 16.00"}, "notes_on_the_results": {"doubts": ["Another proposed path, which might be lower, came to nothing in DFT. A self-consistent calculation didn't converge."]}, "run_times": ["search for the step's paths with the learned potential PET-MAD and D3(BJ), 2 runs (124 atoms): 4,475 to 4,932 s each on 16 vCPUs (AMD EPYC, Intel Xeon).", "starts for a second search with the learned potential PET-MAD and D3(BJ), 2 runs (124 atoms): 259 to 403 s each on 8 vCPUs (AMD EPYC, Intel Xeon).", "searches for saddles and their ends with a learned potential, and not DFT, 2 runs (124 atoms): 55 to 251 s each on one shared H100.", "r²SCAN+rVV10 relaxation in VASP, with the learned potential PET-MAD choosing the steps (120 atoms): 1,173 s on 16 vCPUs (AMD EPYC).", "r²SCAN+rVV10 single point in VASP, after a rough start in RPBE, 14 runs (120 to 124 atoms): 449 to 17,385 s each on 32 vCPUs (AMD EPYC, Intel Xeon).", "r²SCAN+rVV10 relaxation of a molecule in VASP, with the learned potential PET-MAD choosing the steps (4 atoms): 192 s on 8 vCPUs (AMD EPYC).", "r²SCAN+rVV10 single point of a molecule in VASP, after a rough start in RPBE (4 atoms): 182 s on 8 vCPUs (AMD EPYC).", "r²SCAN+rVV10 search for saddles and their ends in VASP, with the learned potential PET-MAD choosing the steps, 2 runs (124 atoms): 34,557 to 91,005 s each on 32 vCPUs (AMD EPYC, Intel Xeon).", "r²SCAN+rVV10 relaxation in VASP, with the learned potential PET-MAD choosing the steps, 10 runs (120 to 124 atoms): 910 to 4,191 s each on 32 vCPUs (AMD EPYC, Intel Xeon).", "search for the lowest product with the learned potential PET-MAD and D3(BJ) (124 atoms): 905 s on 16 vCPUs (AMD EPYC).", "rev-vdW-DF2 single point of a molecule in VASP, after a rough start in RPBE (4 atoms): 37 s on 8 vCPUs (AMD EPYC).", "RPBE single point of a molecule in VASP, after a rough start in RPBE (4 atoms): 19 s on 8 vCPUs (AMD EPYC).", "HSE06-D3(BJ) single point of a molecule in VASP, after a rough start in RPBE (4 atoms): 32 s on 8 vCPUs (AMD EPYC).", "rev-vdW-DF2 single point in VASP, after a rough start in RPBE, 6 runs (120 to 124 atoms): 441 to 627 s each on 16 vCPUs (AMD EPYC, Intel Xeon).", "RPBE single point in VASP, after a rough start in RPBE, 6 runs (120 to 124 atoms): 348 to 631 s each on 16 vCPUs (AMD EPYC, Intel Xeon).", "HSE06-D3(BJ) single point in VASP, after a rough start in RPBE, 7 runs (120 to 124 atoms): 864 to 13,271 s each on 32 vCPUs (AMD EPYC, Intel Xeon).", "r²SCAN+rVV10 force constants by finite differences in VASP, 7 runs (120 to 124 atoms): 11,187 to 21,419 s each on 32 vCPUs (AMD EPYC, Intel Xeon).", "r²SCAN+rVV10 force constants by finite differences in VASP (4 atoms): 621 s on 8 vCPUs (AMD EPYC).", "first guesses at the step's saddles with the learned potential PET-MAD and D3(BJ) (124 atoms): 390 s on 16 vCPUs (AMD EPYC).", "relaxations with a learned potential, and not DFT (124 atoms): 69 s on one shared H100.", "checks of the proposed structures with the learned potential PET-MAD and D3(BJ) (124 atoms): 27 s on 8 vCPUs (AMD EPYC).", "rev-vdW-DF2 single point in VASP, after a rough start in RPBE (124 atoms): 1,592 s on 32 vCPUs (Intel Xeon).", "RPBE single point in VASP, after a rough start in RPBE (124 atoms): 1,396 s on 32 vCPUs (Intel Xeon)."]}